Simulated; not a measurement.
{"formula": "Ba4PtAg3", "space_group": "Pmm2", "property": "electric field gradients and quadrupole couplings", "method": {"name": "r²SCAN", "program": "dft", "known_error": "These runs use's own PAW data, which differ from the ground state's."}, "notes": ["The gradients are for atoms at rest. Vzz is the tensor's principal value of largest size. A coupling is the size of eQVzz/h, for the isotope's tabulated quadrupole moment Q (Stone, IAEA, INDC(NDS)-0833, 2021). A site's number counts its element's sites in the structure's order.", "Spin–orbit coupling is left out, which can move the gradients at and beside Pt. In our tests it moved some heavy elements' by next to nothing, and Bi's in Bi₂Se₃ by over half.", "We haven't compared a gradient at Pt with measurement, so the known error doesn't cover it."], "structure": {"cell": {"a": 4.581, "b": 4.875, "c": 12.309}, "sites": [["Ba", "1a", 0, 0, 0], ["Ba", "1b", 0, 0.5, 0.295], ["Ba", "1c", 0.5, 0, 0.5364], ["Ba", "1d", 0.5, 0.5, 0.7931], ["Pt", "1a", 0, 0, 0.7324], ["Ag", "1b", 0, 0.5, 0.5941], ["Ag", "1c", 0.5, 0, 0.2175], ["Ag", "1d", 0.5, 0.5, 0.0863]], "relaxed_in": "r²SCAN", "starting_structure": "a calculated one from the Alexandria database"}, "values": {"sites": {"Ba1": {"Vzz_1e21_V_per_m2": -1.5, "asymmetry": 0.18, "isotope": "137Ba", "quadrupole_coupling_size_MHz": 8.56, "highest_NQR_line_MHz": 4.3}, "Ba2": {"Vzz_1e21_V_per_m2": 0.95, "asymmetry": 0.24, "isotope": "137Ba", "quadrupole_coupling_size_MHz": 5.4, "highest_NQR_line_MHz": 2.73}, "Ba3": {"Vzz_1e21_V_per_m2": -3.9, "asymmetry": 0.67, "isotope": "137Ba", "quadrupole_coupling_size_MHz": 22.3, "highest_NQR_line_MHz": 11.9}, "Ba4": {"Vzz_1e21_V_per_m2": 6.9, "asymmetry": 0.76, "isotope": "137Ba", "quadrupole_coupling_size_MHz": 39.4, "highest_NQR_line_MHz": 21.5}, "Pt": {"Vzz_1e21_V_per_m2": -12.9, "asymmetry": 0.67, "Vzz_axis": "along b"}, "Ag1": {"Vzz_1e21_V_per_m2": 7.82, "asymmetry": 0.24}, "Ag2": {"Vzz_1e21_V_per_m2": 6.44, "asymmetry": 0.04}, "Ag3": {"Vzz_1e21_V_per_m2": -5.47, "asymmetry": 0.74}}}, "ground_state": {"method": "r²SCAN", "program": "dft", "energy_above_hull_meV_per_atom": 34, "magnetic_order": "none"}, "notes_on_the_results": {"notes": ["By Löwdin's projections in the DFT code, Pt's d orbitals hold 9.25 electrons, and dxy + dx²−y² − (dxz + dyz)/2 − dz² is 0.00, with z along the axis of Vzz. These counts move charge from anions to cations, so they compare only between sites with like neighbours, and to about 0.03 electron. A positive imbalance makes Vzz more positive, but uneven p orbitals, which aren't counted, often outweigh it.", "The gradient at Pt is what is left of large parts that cancel.", "At Ba1, Ba2, Ba3, Ba4, Ag1, Ag2 and Ag3, a coarser mesh of k-points may change the gradient by up to a quarter, or by 0.04 × 10²¹ V/m² where it is small."]}, "run_times": {"this_property": ["r²SCAN single point with electric field gradients (8 atoms, 1,430 k-points): 6.9 min on 4 vCPUs (Intel Xeon).", "r²SCAN single point with electric field gradients on a coarser k-mesh as a check (8 atoms, 704 k-points): 2.1 min on 4 vCPUs (Intel Xeon).", "r²SCAN single point (8 atoms, 336 k-points): 58 s on 4 vCPUs (AMD EPYC).", "Together these used 40 vCPU-minutes."]}}